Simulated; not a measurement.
{"formula": "Sr3IrAu", "space_group": "C2/m", "property": "magnetic ground state among collinear orders", "method": {"name": "r²SCAN", "program": "dft", "known_error": "On metals with no moment on V to Ni or in an f shell in our tests, it told rightly whether a magnet has a net moment or is an antiferromagnet in 4 of 7, gave moments to 7 of 18 that have no magnetic order, and made weak magnets' moments several times too large. Its competing phases and elements may have used any of our builds. Put on one zero, their energies agreed within 0.13 meV per atom in nine of ten, but about one magnetic run in fifty ended in another state."}, "notes": ["The moments are spins alone, and a site's is that within a sphere whose radius is about 0.4 of its atom's shortest bond.", "The values with spin–orbit coupling rest on a further run, with no atom moved and the spins started along c. All the others leave it out."], "caution": "Some of these results are doubtful; see the notes after them.", "values": {"magnetic_order": "antiferromagnetic", "kind_of_order_is_decided_in_this_method": false, "net_moment_μB_per_formula_unit": 0.0, "site_moments_μB": {"Ir": [0.26, -0.26]}, "with_spin_orbit": {"sizes_of_spin_moments_μB": {"Ir": 0.17}}, "without_it_on_the_same_k_points": {"sizes_of_spin_moments_μB": {"Ir": 0.26}}, "list_of_orders": [{"order": "the ground state's order (spins opposed in none of the Ir–Ir pairs at 7.83 Å and all at 8.52 Å)", "energy_meV_per_magnetic_atom": -0.6}, {"order": "parallel spins", "energy_meV_per_magnetic_atom": 0}, {"order": "spins opposed in all of the Ir–Ir pairs at 7.83 Å and all at 8.52 Å", "energy_meV_per_magnetic_atom": 3.4}, {"order": "spins opposed in all of the Ir–Ir pairs at 7.83 Å and none at 8.52 Å", "energy_meV_per_magnetic_atom": 3.6}]}, "structure": {"cell": {"a": 17.073, "b": 4.45, "c": 8.796, "beta": 92.83}, "sites": [["Sr", "4i", 0.0631, 0, 0.1816], ["Sr", "4i", 0.2383, 0, 0.8132], ["Sr", "4i", 0.3959, 0, 0.4292], ["Ir", "4i", 0.2274, 0, 0.4631], ["Au", "4i", 0.3994, 0, 0.0673]], "relaxed_in": "r²SCAN", "starting_structure": "a calculated one from the Alexandria database"}, "ground_state": {"method": "r²SCAN", "program": "dft", "energy_above_hull_meV_per_atom": 69}, "notes_on_the_results": {"notes": ["By their coarse meshes of k-points, the list's energies can be several meV off.", "The magnetic order is undecided, since the lowest states are too close to rank with confidence. The values are for one of them. Spins are parallel out to 7.83 Å, and opposed in all of the Ir–Ir pairs at 8.52 Å and in all at 8.80 Å. DFT often gives a metal weak moments that the real one lacks, so this one's may not be real.", "This is the lowest state found from 11 collinear starts. The list's distances and energies, per Ir, are from rougher runs with fewer k-points, on the structure relaxed from parallel spins. With the full k-points, and relaxed only where that promised a gain, this state lies 0.5 meV per Ir below parallel spins. Relaxing this order promised next to no gain, so its structure is the one to which the parallel start relaxed. The list leaves out the state without moments, which lies at +18.8."]}}